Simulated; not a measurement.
{"formula": "NiFe2O4", "space_group": "Imma", "property": "the optical frequencies, with the atoms that move in each", "method": {"name": "lattice dynamics at Γ, starting from the crystal as relaxed in PBEsol", "program": "our DFT code", "run_in": "PBEsol", "as_run": ["Our DFT code calculated the vibrations at Γ by perturbation theory in PBEsol, for the relaxed crystal, in its magnetic order."], "in_general": "The harmonic frequencies at the zone centre of the primitive cell are calculated in the ground state's own method and magnetic order, for a metal or an insulator. They leave out the longitudinal shift, anharmonicity and the rest of the zone, so they can't show that a crystal is stable. Against 15 or more crystals' measurements, r²SCAN's and HSE06's highest frequency was typically 2 or 3% off, more if soft. Our DFT code gives the force constants, or VASP the forces on displaced atoms, from which our own scripts take them. The scripts impose the crystal's symmetry and the acoustic sum rule, and find the modes.", "caveats": ["The ground state's runs didn't search the filling of the open d or f shell, so a state of lower energy, perhaps with a gap, may have been missed.", "The real crystal is a cubic inverse spinel, with Ni and Fe mixed on the octahedral sites. This is an ordered model of it, in Imma, whose a and b axes lie at 45° to the cube's."]}, "notes": ["Our DFT code calculated the vibrations at Γ by perturbation theory in PBEsol, for the relaxed crystal, in its magnetic order."], "values": {"lowest_optical_vibration_at_Γ_in_cm⁻¹": 95, "highest_vibration_at_Γ_without_the_longitudinal_shift_in_cm⁻¹": 622}, "structure": {"cell": {"a": 5.782, "b": 5.85, "c": 8.157}, "sites": [["Ni", "4a", 0, 0, 0], ["Fe", "4c", 0.25, 0.25, 0.25], ["Fe", "4e", 0, 0.25, 0.6245], ["O", "8h", 0, 0.0104, 0.2477], ["O", "8i", 0.239, 0.25, 0.0071]], "relaxed_in": "PBEsol", "starting_structure": "a calculated one from the Materials Project"}, "notes_on_the_results": {"notes": ["Optical vibrations at Γ in cm⁻¹, each with the element that has the largest share of its kinetic energy: 95 (86% Fe), 116 (96% Fe), 116 (51% Ni), 128 (72% Fe), 155 (66% Ni), 184 (85% Ni), 186 (60% Fe), 192 (77% Fe), 194 (49% Fe), 195 (76% Fe), 200 (75% Fe), 274 (100% O), 288 (52% Fe), 289 (99% O), 291 (65% O), 302 (99% O), 307 (100% O), 307 (99% O), 317 (56% Fe), 322 (83% Fe), 336 (65% Fe), 361 (73% O), 367 (69% O), 376 (86% O), 378 (86% O), 388 (78% O), 401 (90% O), 413 (91% O), 415 (90% O), 433 (97% O), 443 (98% O), 549 (87% O), 559 (88% O), 565 (86% O), 565 (86% O), 566 (86% O), 569 (84% O), 607 (100% O), 622 (96% O).", "Each element's frequency in cm⁻¹, if one of its atoms moved in every primitive cell, all in step, with the other atoms held, as a root mean square over sites and directions: Ni 240, Fe 258 and O 424. The root mean square of all the frequencies at Γ, with the three acoustic ones as zero, is 361 cm⁻¹."]}, "run_times": {"this_calculation": ["Our DFT code, PBEsol DFPT Γ-point phonons with their ground state (14 atoms, 9×9×9 k-mesh, spin-polarised): 1.9 h on 16 vCPUs (AMD EPYC)."]}}